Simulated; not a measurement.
{"formula": "Sr3P14", "space_group": "P2_1/c", "property": "point defect", "of": {"defect": "O on P's site", "site": ["P", "4e", 0.2526, 0.0021, 0.684]}, "method": {"name": "DD-RSH-CAM supercell at one k-point, with the atoms held where r²SCAN left them after a search in PBEsol, and corrected for its size", "program": "VASP 6.6.1, with our DFT code for the band gap and the permittivities, and pydefect 0.10.1 for the correction", "known_error": "Seventeen donors' levels were 0.19 eV from measured ones on average, but the six deeper than 0.1 eV were 0.4 off and the worst 1.7."}, "notes": ["Only the nearest neighbours are listed, so longer bonds may be left out.", "The remaining notes are on the crystal's structure and ground state.", "The gap in r²SCAN is typically 20 to 30% too narrow, by our tests."], "caution": "Some of these results are doubtful; see the notes after them.", "structure": {"cell": {"a": 6.386, "b": 12.804, "c": 11.782, "beta": 122.72}, "sites": [["Sr", "2a", 0, 0, 0], ["Sr", "4e", 0.1954, 0.1578, 0.3872], ["P", "4e", 0.0273, 0.1472, 0.6461], ["P", "4e", 0.2454, 0.2273, 0.1376], ["P", "4e", 0.2526, 0.0021, 0.684], ["P", "4e", 0.2792, 0.0822, 0.859], ["P", "4e", 0.3796, 0.7079, 0.7287], ["P", "4e", 0.3888, 0.6758, 0.5485], ["P", "4e", 0.4266, 0.5516, 0.8186]], "relaxed_in": "r²SCAN", "starting_structure": "a calculated one from the Materials Project"}, "values": {"host_band_gap_eV": 2.76, "stable_charges": [1, 0, -1, -2, -3], "transition_levels": [{"charges": "+1/0", "above_valence_band_eV": 1.85, "below_conduction_band_eV": 0.9}, {"charges": "0/-1", "above_valence_band_eV": 1.85, "below_conduction_band_eV": 0.9}, {"charges": "-1/-2", "above_valence_band_eV": 2.03, "below_conduction_band_eV": 0.72}, {"charges": "-2/-3", "above_valence_band_eV": 2.3, "below_conduction_band_eV": 0.45}]}, "ground_state": {"method": "r²SCAN", "program": "our DFT code", "energy_above_hull_meV_per_atom": 3, "magnetic_order": "none"}, "notes_on_the_results": {"notes": ["Charges from +1 to −3 were calculated, in a supercell of 68 atoms whose images lie 11.8 Å apart. There, at one mean-value k-point, away from Γ, VASP relaxed 22 defect structures with PBEsol, and then, with r²SCAN, the best at each charge that the defect held. A relaxation stops, often at its first step in the second functional, once it is predicted to gain under 4 meV more in the first or 8 meV in the second, and that gain is counted. One that runs out of steps may have up to 50 meV left. The size correction (after Kumagai and Oba) uses a static permittivity of 12.0 to 15.0 by axis. Of three sites it is on the one that is lowest at a charge of +1, by 0.02 and 1.54 eV in PBEsol. Its other charges were started only there, and on another site its levels may differ. Of the seven sites that P has, only three were calculated.", "VASP then ran DD-RSH-CAM on five of the defect's structures and on the perfect cell, with the atoms held. Those are the states that were stable in r²SCAN or might become so, and the hybrid hasn't tested any other charge. The valence-band top is the perfect cell's highest level, moved by r²SCAN's step from its k-point to the true top, and the gap of 2.8 eV is DD-RSH-CAM's by our DFT code. DD-RSH-CAM's share of exact exchange falls from 100% at short range to 14% at long range, which is the inverse of the crystal's electronic permittivity, and is half way between at 0.4 Å.", "As the Fermi level rises through the gap, the defect's charge goes from +1 to 0, then −1, then −2, then −3. (+1/0) lies 1.85 eV above the valence-band top and 0.90 eV below the conduction-band bottom. (0/−1) lies 1.85 eV above the valence-band top and 0.90 eV below the conduction-band bottom. (−1/−2) lies 2.03 eV above the valence-band top and 0.72 eV below the conduction-band bottom. (−2/−3) lies 2.30 eV above the valence-band top and 0.45 eV below the conduction-band bottom.", "Counting from the valence-band top, the study from r²SCAN's energies, in HSE06's gap of 2.5 eV, has (+1/0) at 1.53 eV; (0/−1) at 1.56 eV; (−1/−2) at 1.97 eV; (−2/−3) at 2.27 eV. That puts (+1/0) 1.02 eV, (0/−1) 0.98 eV, (−1/−2) 0.57 eV and (−2/−3) 0.27 eV below HSE06's conduction-band bottom.", "At a charge of +1, it has 2 P at 1.67 to 1.73 Å, where P had 3 P at 2.16 to 2.24 Å (of which 1 P is now 2.94 Å away), and lies 1.3 Å off the site, and one P atom has moved 1.0 Å towards the defect's site. At a charge of 0, with one unpaired electron and 47% of the atoms' spin on one P, it has 1 P at 1.58 Å, where P had 3 P at 2.16 to 2.24 Å (of which 2 P are now 3.03 to 3.34 Å away), and lies 1.3 Å off the site, and one Sr atom has moved 1.5 Å towards the defect's site. At a charge of −1, it has 1 P at 1.59 Å, where P had 3 P at 2.16 to 2.24 Å (of which 2 P are now 3.15 Å away), and lies 1.1 Å off the site, and one Sr atom has moved 1.5 Å towards the defect's site. At a charge of −2, with one unpaired electron and 47% of the atoms' spin on two P, it has 1 P at 1.62 Å, where P had 3 P at 2.16 to 2.24 Å (of which 2 P are now 3.28 to 3.40 Å away), and lies 1.4 Å off the site, and one Sr atom has moved 1.7 Å towards the defect's site. At a charge of −3, it has 1 P at 1.67 Å, where P had 3 P at 2.16 to 2.24 Å (of which 2 P are now 3.47 to 3.85 Å away), and lies 1.7 Å off the site, and one Sr atom has moved 2.0 Å towards the defect's site.", "At a charge of 0, DD-RSH-CAM leaves a force of 1.3 eV/Å, net of any in the perfect cell, on an atom, so that state might gain up to some tenths of an eV by relaxing.", "At a charge of −3 at least one starting structure didn't settle, or rearranged the whole cell, and is left out.", "The charges 0 and −1 are stable by 0.09 eV at most, which is within this method's error, so they may not all be stable. In the study in r²SCAN, the last electron at a charge of −3 is bound hardly more deeply, if at all, than one that traps itself in the perfect crystal, which gains perhaps 0.25 eV with its self-interaction avoided. So it may belong or pass to the host, and that charge may not be stable."]}, "run_times": {"this_property": ["Our DFT code, r²SCAN DFPT permittivity and Born charges with their ground state (34 atoms, 24 k-points, further k-points of its own for the field's response): 2.6 min on 16 vCPUs (AMD EPYC).", "Our DFT code, RPA@r²SCAN dielectric matrix at one q-point with its ground state (34 atoms, 2 k-points, 3,382 empty bands, 100 eV screening cutoff): 5.5 min on 16 vCPUs (AMD EPYC).", "Our DFT code, DD-RSH-CAM single point (34 atoms, 12 k-points): 3.0 min on 32 vCPUs (AMD EPYC).", "Our DFT code, DD-RSH-CAM's screened stand-in single point with band energies (34 atoms, 12 k-points, bands at 6 k-points): 6.6 min on 32 vCPUs (AMD EPYC).", "Our DFT code, r²SCAN single point (34 atoms, 12 k-points): 18 s on 4 vCPUs (AMD EPYC).", "Our DFT code, HSE06 single point with band energies (34 atoms, 12 k-points, bands at 6 k-points): 5.8 min on 32 vCPUs (AMD EPYC).", "Our DFT code, r²SCAN single point with band energies (34 atoms, 45 k-points, bands at 4 k-points): 15 s on 16 vCPUs (AMD EPYC).", "Our DFT code, r²SCAN DFPT Γ-point phonons, permittivity and Born charges with their ground state (34 atoms, 24 k-points, further k-points of its own for the field's response): 5.3 min on 16 vCPUs (Intel Xeon).", "pydefect, finite-size charge corrections, 27 runs: 2 to 3 s each on 4 vCPUs, summing to 60 s.", "Its runs, timed or not, include those on the perfect crystal, and the semilocal search for the defect's structures."]}}